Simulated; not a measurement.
{"formula": "B4C", "space_group": "Cm", "property": "a first look at the mean thermal expansion and, from orthorhombic up, each axis's", "method": {"name": "quasi-harmonic phonons in a learned potential, starting from the crystal as relaxed in r²SCAN", "program": "the learned potential PET-OMAD", "settings": {"potential": "PET-OMAD"}, "run_in": "PET-OMAD", "by_quantity": ["bulk modulus: PET-OMAD, Reuss's bound at 300 K, on a structure that the potential relaxed and DFT didn't", "Grüneisen parameter: PET-OMAD, quasi-harmonic to first order, on a structure that the potential relaxed and DFT didn't, at 300 K", "heat capacity: PET-OMAD, quasi-harmonic to first order, at constant pressure, on a structure that the potential relaxed and DFT didn't, at 300 K", "linear thermal expansion: PET-OMAD, quasi-harmonic to first order, on a structure that the potential relaxed and DFT didn't, at 300 K; a mean over directions", "mean linear thermal expansion: PET-OMAD, quasi-harmonic to first order, on a structure that the potential relaxed and DFT didn't; a mean over directions"], "in_general": "The potential, not DFT, relaxes the crystal, whose phonons are calculated with it pulled and pushed. Grüneisen's relation gives the expansion, at the volume of 0 K. A potential's phonons can change erratically with strain. Which axis expands most is often wrong. The potential gives the forces and stresses. Our own scripts relax the crystal and take its compliance and force constants by finite differences, phonopy interpolates those, and the scripts sum over the modes.", "caveats": ["This first-order formula was chosen here over the full quasi-harmonic one because it matched measured expansions better, and this crystal may have been among those compared.", "Real boron carbide has mostly B₁₁C icosahedra and C–B–C chains, and is rhombohedral because the C takes different places in different icosahedra. In this ordered monoclinic model it always takes the same."]}, "structure": {"cell": {"a": 8.753, "b": 5.594, "c": 5.045, "beta": 118.8}, "sites": [["B", "2a", 0, 0, 0], ["B", "2a", 0.1852, 0, 0.6568], ["B", "2a", 0.3834, 0, 0.6312], ["B", "2a", 0.6939, 0, 0.8083], ["B", "4b", 0.0249, 0.1625, 0.324], ["B", "4b", 0.1327, 0.2568, 0.1185], ["B", "4b", 0.2509, 0.2543, 0.5141], ["B", "4b", 0.3566, 0.161, 0.304], ["C", "2a", 0.1965, 0, 0.9944], ["C", "2a", 0.5729, 0, 0.9232], ["C", "2a", 0.8177, 0, 0.701]], "relaxed_in": "r²SCAN", "starting_structure": "a calculated one from the Materials Project"}, "values": {"mean_linear_thermal_expansion_at_300_K_by_a_learned_potential_in_10⁻⁶/K": 2.8, "mean_linear_thermal_expansion_from_300_to_1000_K_by_a_learned_potential_in_10⁻⁶/K": 5.7, "mean_Grüneisen_parameter_at_300_K_by_a_learned_potential": 0.7, "thermal_pressure_coefficient_at_300_K_by_a_learned_potential_in_MPa/K": 1.79, "Reuss_bulk_modulus_at_300_K_by_a_learned_potential_in_GPa": "209.3 (and 218.4 at 0 K without vibrations)", "heat_capacity_at_constant_pressure_at_300_K_by_a_learned_potential_in_J/(K·mol_of_atoms)": 11.2, "thermal_expansion_along_a_at_300_K_by_a_learned_potential_in_10⁻⁶/K": null, "thermal_expansion_along_b_at_300_K_by_a_learned_potential_in_10⁻⁶/K": null, "thermal_expansion_along_c_at_300_K_by_a_learned_potential_in_10⁻⁶/K": null}, "notes_on_the_results": {"notes": ["Thermal expansion, quasi-harmonic to first order, in the learned potential PET-OMAD, which learned PBEsol. The potential itself relaxed the crystal, to 7.19 Å³ per atom, and every value here is for that structure, which DFT didn't relax. The phonons are on a dense mesh, with the crystal pulled and pushed a little. This tool gives the axes only where the symmetry is clearly orthorhombic or higher. It leaves out electrons, spins, defects, melting and other changes of phase, and any anharmonicity beyond the modes' shift with strain.", "At 300 K the mean linear coefficient is 2.8 × 10⁻⁶/K. The mean coefficient is 0.1 at 100 K, 1.2 at 200 K, 4.2 at 400 K, 5.2 at 500 K, 6.3 at 700 K, 7.0 at 1000 K and 7.4 at 1300 K, and averages 5.7 from 300 to 1000 K. The modes and the stiffness are kept as at 0 K, so a real crystal's coefficient usually rises further when hot.", "At 300 K the coefficient is the mean Grüneisen parameter, 0.70, times the heat capacity, 2.55 J/(K cm³), over three times the bulk modulus, 209.8 GPa by Reuss's bound, all at the volume that zero-point motion gives at 0 K. The first two multiply to the thermal pressure coefficient, by which the pressure rises at fixed volume: 1.79 MPa/K.", "The lowest third of the modes, at 428 cm⁻¹ on average and with 81% of their kinetic energy on B, have a Grüneisen parameter of 0.37, and add 0.8 × 10⁻⁶/K to the mean coefficient. For the middle third (692 cm⁻¹, 84% on B) those are 1.00 and 1.3, and for the highest (1002 cm⁻¹, 75% on B) 1.20 and 0.8.", "Zero-point motion changes the static crystal's volume by +1.35%, and warming to 300 K by a further +0.08%. That takes the bulk modulus from the static crystal's 218.4 GPa to 209.3. The heat capacity at 300 K is 11.2 J/(K·mol of atoms) at constant volume, and 11.2 at constant pressure."]}, "run_times": {"this_calculation": ["The learned potential PET-OMAD, relaxation (15 atoms): 19 s on 4 vCPUs (AMD EPYC).", "The learned potential PET-OMAD, relaxation, and quasi-harmonic phonons in supercells (15-atom unit cell): 2.4 min on 4 vCPUs (AMD EPYC).", "Together these used 11 vCPU-minutes."]}}